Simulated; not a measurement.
{"formula": "LiMoO2", "space_group": "C2/m", "property": "orbital make-up of the electronic states", "method": {"name": "r²SCAN+U (U = 2.7 eV on Mo), with Löwdin's projections of the states", "program": "our DFT code", "known_error": "In our tests on eleven compounds of Cr to Ni, VASP's U, which acts on other orbitals than our DFT code's, gave the d states 1 to 9 points more of the valence edge, in one made the lowest empty state another band's, and moved the d states' centre up by up to 0.4 eV and the anion's p down by up to 0.6 in the five where those were compared, while another choice of orbitals often changes a share by 10 to 60% of itself."}, "notes": ["Our DFT code projects the states on free atoms' orbitals, made orthogonal by Löwdin's method, and our own script averages over energy, so counts and shares are approximate.", "A shell's centre is the mean energy of the middle 80% of its filled states, over all its element's atoms, and its marks are the means around their 10% and 90% points. Its count includes its share of the bonds, so a formally empty shell has one too.", "What a shell has below the lowest energy that is counted, as in the 2s bands of N, O and F, is left out, so its count can be short.", "Energies are from the valence-band top, and states are counted down to −12 eV. A shell may have gaps between its marks, so its centre is a mean and needn't be a level. Weight in a distant band can pull a mark far out, and the centre too.", "The U lowers the filled states of the shell that it acts on and raises the empty ones, so these figures depend on its size.", "The shares of the highest filled and the lowest empty state are means over any states that are degenerate with them. Those within 0.3 eV can differ, since a flatter band nearby can outweigh that state.", "The rest of the states lies in shells that aren't named, such as most elements' outer s, or in no orbital, as between the atoms. Most metals' empty p shells aren't projected on, so their neighbours' counts and shares take in part of that weight.", "The remaining notes are on the crystal's structure and ground state.", "The gap in r²SCAN+U may be too narrow, but a U on Mo or W can also open a gap in a crystal that is really a metal.", "r²SCAN+U can choose the wrong magnetic order, or give one to a crystal that really has none."], "caution": "The crystal's structure or ground state is in some doubt; see the notes after the results.", "values": {"filled_shells": {"Mo 4d": {"electrons_per_atom": 4.2, "centre_eV": -3.02, "lower_mark_eV": -6.1, "upper_mark_eV": -0.3}, "O 2p": {"electrons_per_atom": 5.1, "centre_eV": -3.97, "lower_mark_eV": -5.8, "upper_mark_eV": -1.6}}, "shares_within_0.3_eV_of_the_valence_band_top_percent": {"Mo 4d": 61, "O 2p": 36, "the rest": 3}, "shares_within_0.3_eV_of_the_conduction_band_bottom_percent": {"Mo 4d": 85, "O 2p": 12, "the rest": 3}, "shares_of_the_highest_filled_state_percent": {"Mo 4d": 56, "O 2p": 41, "the rest": 2}, "shares_of_the_lowest_empty_state_percent": {"Mo 4d": 81, "O 2p": 14, "the rest": 5}}, "structure": {"cell": {"a": 5.376, "b": 3.006, "c": 5.342, "beta": 110.21}, "sites": [["Li", "2c", 0, 0, 0.5], ["Mo", "2b", 0, 0.5, 0], ["O", "4i", 0.2562, 0, 0.2428]], "relaxed_in": "r²SCAN+U (U = 2.7 eV on Mo)", "starting_structure": "a calculated one from the Materials Project"}, "ground_state": {"method": "r²SCAN+U", "program": "our DFT code", "energy_above_hull_meV_per_atom": 0, "magnetic_order": "antiferromagnetic"}, "notes_on_the_results": {"notes": ["The remaining notes are on the crystal's structure and ground state.", "The crystal's relaxation began in space group C2/m with 8 atoms in the primitive cell, and ended within 0.03 Å of a smaller cell in that group.", "The lowest calculated mixture of competing phases rests on the fitted energy of Mo, with which that metal's compounds are usually off by 0.1 eV for each of its atoms, and seldom by over 0.3. Alloys and other metal-rich compounds of Mo are left out in r²SCAN+U, and one of them might lower the mixture.", "In its magnetic order, a distortion shifts atoms by up to 0.08 Å, which is averaged out in the structure that is given.", "A U works against bonds between atoms of Mo or W, and favours moments in their place. In this crystal, atoms of Mo or W have moments, and their polyhedra share edges or faces. Not all such neighbours really bond. But if these do, their moments, their couplings and the gap may be false, and a form with shorter bonds may be more stable. An oxide may also seem much more stable than it is: of 36 with such moments, the U lowered the energy above the hull in 28, and by over 100 meV per atom in 11."]}, "run_times": {"this_property": ["Our DFT code, r²SCAN+U single point with density of states (16 atoms, 5×5×5 k-mesh, 1,210-point k-mesh for the density of states, spin-polarised): 1.8 min on 16 vCPUs (AMD EPYC)."]}}